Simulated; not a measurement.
{"formula": "MgPd", "space_group": "Pm-3m", "property": "plasma frequency and Fermi velocity", "method": {"name": "r²SCAN", "program": "The DFT code and BoltzTraP2 26.3.1", "known_error": "In our tests on 28 metals, its plasma frequencies missed the measured ones by 13% in the median and were mostly too high, most of all in the magnets Fe and FeSn, at 1.7 and 2.6 times the measured."}, "notes": ["BoltzTraP2 interpolated the bands from 231 irreducible k-points. The sums over the Fermi surface are at 300 K, without spin–orbit coupling. The plasma frequency is Drude's, unscreened. All electrons are taken to have one mean free path λ, which isn't calculated. Correlations that make electrons heavier are left out."], "structure": {"cell": {"a": 3.155}, "sites": [["Mg", "1a", 0, 0, 0], ["Pd", "1b", 0.5, 0.5, 0.5]], "relaxed_in": "r²SCAN", "starting_structure": "a measured one from the Crystallography Open Database"}, "values": {"plasma_frequency_eV": 7.84, "rms_fermi_velocity_1e5_m_per_s": 9.66, "resistivity_times_mean_free_path_1e-16_ohm_m2": 8.01}, "ground_state": {"method": "r²SCAN", "program": "dft", "energy_above_hull_meV_per_atom": 0, "magnetic_order": "none"}, "run_times": {"this_property": ["r²SCAN single point with band energies, 3 runs (2 atoms, 1,372 k-points): from 2 s (bands at 110 k-points) to 3 s (bands at 320 k-points) on 4 vCPUs, summing to 7 s.", "BoltzTraP2, band interpolation and Boltzmann transport, 2 runs (2 atoms, 2 bands): 5 s (110 irreducible k-points) and 7 s (231 irreducible k-points) on 4 vCPUs (Intel Xeon).", "Together these used 76 vCPU-seconds."]}}